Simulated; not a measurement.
{"formula": "BiInSe", "space_group": "Pnma", "property": "orbital make-up of the electronic states", "method": {"name": "r²SCAN+rVV10, with Löwdin's projections of the states", "program": "our DFT code", "known_error": "In our tests on 61 crystals, our DFT code and VASP agreed within 0.05 eV on a centre and 1 point on a share nine times in ten, but another choice of orbitals often changes a share by 10 to 60% of itself, and typically moves a centre by 0.1 eV, or by 0.3 for an early metal's d and 0.7 for a metal's p."}, "notes": ["Our DFT code projects the states on free atoms' orbitals, made orthogonal by Löwdin's method, and our own script averages over energy, so counts and shares are approximate.", "A shell's centre is the mean energy of the middle 80% of its filled states, over all its element's atoms, and its marks are the means around their 10% and 90% points. Its count includes its share of the bonds, so a formally empty shell has one too.", "Energies are from the valence-band top, and states are counted down to −17 eV. A shell may have gaps between its marks, so its centre is a mean and needn't be a level. Weight in a distant band can pull a mark far out, and the centre too.", "The shares of the highest filled and the lowest empty state are means over any states that are degenerate with them. Those within 0.3 eV can differ, since a flatter band nearby can outweigh that state.", "The rest of the states lies in shells that aren't named, such as most elements' outer s, or in no orbital, as between the atoms.", "These states are calculated without spin–orbit coupling, which would split Bi 6p, In 5p and Se 4p, and could mix or swap the make-up of the band edges.", "The remaining notes are on the crystal's structure and ground state.", "The ground state's two gaps alone don't show whether spin–orbit coupling has inverted the bands.", "Without spin–orbit coupling, the gap in r²SCAN+rVV10 of a compound of Pb, Bi or Po can be far wider than the real one, as it is in PbTe and Bi₂Te₃.", "With spin–orbit coupling a gap in r²SCAN+rVV10 is usually too narrow, unless the bands are inverted, so it needn't be nearer the real one than the gap without."], "values": {"filled_shells": {"Bi 6s": {"electrons_per_atom": 1.8, "centre_eV": -10.1, "lower_mark_eV": -11.7, "upper_mark_eV": -5.6}, "Bi 6p": {"electrons_per_atom": 3.1, "centre_eV": -1.82, "lower_mark_eV": -5.6, "upper_mark_eV": -0.5}, "In 5s": {"electrons_per_atom": 1.2, "centre_eV": -5.3, "lower_mark_eV": -10.2, "upper_mark_eV": -1.7}, "In 5p": {"electrons_per_atom": 1.6, "centre_eV": null, "lower_mark_eV": null, "upper_mark_eV": -1.1}, "Se 4p": {"electrons_per_atom": 4.5, "centre_eV": -2.84, "lower_mark_eV": -5.6, "upper_mark_eV": -1.1}}, "shares_within_0.3_eV_of_the_valence_band_top_percent": {"Bi 6p": 56, "Se 4p": 26, "In 5p": 7, "In 5s": 5, "Bi 6s": 4, "the rest": 3}, "shares_within_0.3_eV_of_the_conduction_band_bottom_percent": {"Bi 6p": 40, "In 5s": 19, "In 5p": 13, "Se 4p": 11, "Bi 6s": 6, "the rest": 10}, "shares_of_the_highest_filled_state_percent": {"Bi 6p": 50, "Se 4p": 29, "In 5p": 8, "Bi 6s": 5, "In 5s": 4, "the rest": 3}, "shares_of_the_lowest_empty_state_percent": {"Bi 6p": 43, "In 5s": 19, "In 5p": 14, "Se 4p": 7, "Bi 6s": 6, "the rest": 11}}, "structure": {"cell": {"a": 17.148, "b": 4.23, "c": 5.072}, "sites": [["Bi", "4c", 0.0339, 0.25, 0.1787], ["In", "4c", 0.1736, 0.25, 0.8631], ["Se", "4c", 0.3196, 0.25, 0.0341]], "relaxed_in": "r²SCAN+rVV10", "starting_structure": "a guess, made by putting other elements into another crystal's structure, and relaxing or resizing it with learned potentials"}, "ground_state": {"method": "r²SCAN+rVV10", "program": "our DFT code", "energy_above_hull_meV_per_atom": 0, "magnetic_order": "none"}, "notes_on_the_results": {"notes": ["Part of In 5p lies far down, among the s bands, which pull its lower mark down to −12.9 eV, and can pull its centre too, which comes out at −4.77 eV, so neither is given as a value."]}, "run_times": {"this_property": ["Our DFT code, r²SCAN+rVV10 single point with density of states (12 atoms, 126 k-points, 572-point k-mesh for the density of states): 43 s on 16 vCPUs (Intel Xeon)."]}}